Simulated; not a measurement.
{"material": "amorphous Hf₅₃Zr₂₇Ti₁₅Al₅ oxide", "family": "amorphous high-κ oxides", "design": {"base": "Hf", "second": "Zr", "second_percent": 27, "third": "Al", "third_percent": 5, "fourth": "Ti", "fourth_percent": 15, "nitrogen": 0}, "nominal_atomic_percent": {"Al": 1.68, "Hf": 17.82, "O": 66.39, "Ti": 5.04, "Zr": 9.08}, "method": "One cell of this glass, which learned potentials quenched from the melt and DFT then relaxed. One cell's values scatter about the glass's. Springs kept the hot anions from pairing. So fast a quench leaves more disorder than a real glass has, and the composition may really crystallise or unmix. VASP then calculated the cells in r²SCAN+rVV10 at one k-point, without spin. A cell counts as relaxed if no force is over 0.15 eV/Å. A learned potential proposes how the ions follow a strain or a field, and directions in which it slides are pinned. That can leave one cell's modulus a fifth too high. The moduli are Voigt's averages, an upper bound. Neighbours are counted within 1.32 times the cation's usual distance to its three nearest anions, and their means are over the cations. The mean bond length averages each kind of bond's median. The formation energy is from the elements' crystals and molecules, whose runs had their own cutoff and k-meshes, with no correction. The electrons' responses are plain r²SCAN's. The spectrum is of independent electrons on a finer mesh, with the empty bands raised by HSE06's shift. Tauc's line is fitted where α is 30,000 to 200,000 per cm, and no gap is given where it ends well below the cells' lowest transitions. The index is at 633 nm, from ε∞ in a finite field, with that spectrum's dispersion.", "check_against_measurements": {"summary": "Against measurements on dense films and bulk glasses of oxides and oxynitrides, this method's mean error, and its root-mean-square error in a change, were: density 1% low and 5% (45 cases); Young's modulus 18% low and 21% (29 cases); index 1% high and 3% (34 cases); dielectric constant κ 3% low and 37% (76 cases); Tauc gap 13% low and 23% (31 cases, and 1 with no value). Over amorphous materials of all sorts, they were 1% high and 2% for 50 bond lengths, and 1% high and 13% for 53 coordination numbers. No formation energy or thermal conductivity was compared.", "properties": {"density": {"bar": "met", "least_change_taken_as_resolved": "12%"}, "Young's modulus": {"bar": "missed, with an error in a change of 21% (23% among films), against a bar of 11% and 64% for predicting no change", "least_change_taken_as_resolved": "26%"}, "refractive index": {"bar": "missed, with an error in a change of 4.1% among films, against a bar of 3.5% and 19% for predicting no change", "least_change_taken_as_resolved": "7%"}, "dielectric constant κ": {"bar": "missed, with an error in a change of 37% (45% among films), against a bar of 15% and 90% for predicting no change", "least_change_taken_as_resolved": "57%"}, "Tauc gap": {"bar": "missed, with an error in a change of 23%, against a bar of 9% and 39% for predicting no change", "least_change_taken_as_resolved": "26%"}, "mean bond length": {"bar": "missed, with an error in a change of 2.7% among films, against a bar of 2% and 22% for predicting no change", "least_change_taken_as_resolved": "4%"}, "mean coordination number": {"bar": "missed, with an error in a change of 13% (15% among films), against a bar of 10% and 69% for predicting no change", "least_change_taken_as_resolved": "17%"}}}, "atoms_in_the_cell": {"Al": 2, "Hf": 18, "O": 67, "Ti": 5, "Zr": 9}, "density_g_per_cm3": 7.634, "youngs_modulus_gpa": 144.104, "mean_coordination": 6.294, "mean_bond_length_angstrom": 2.083, "formation_energy_ev_per_atom": -3.629, "static_dielectric_constant": 24.51, "refractive_index": 2.187, "tauc_gap_ev": 4.143, "bulk_modulus_gpa": 108.444, "shear_modulus_gpa": 56.356, "electronic_dielectric_constant": 4.619, "hse06_gap_between_levels_at_gamma_ev": 4.369, "failures": [], "structure_from_the_learned_potential": {"cubic_cell_side_angstrom": 10.567, "positions_angstrom": {"Al": [[7.226, 1.043, 2.957], [4.481, 8.512, 4.703]], "Hf": [[9.989, 3.77, 5.084], [2.285, 10.067, 3.474], [5.71, 6.476, 7.115], [7.948, 7.922, 5.614], [8.058, 4.523, 2.383], [7.31, 9.325, 9.063], [9.676, 7.218, 8.269], [4.318, 10.379, 8.383], [0.834, 8.67, 0.639], [9.956, 1.368, 2.064], [4.788, 3.543, 1.755], [4.556, 3.269, 8.242], [2.066, 2.951, 3.299], [0.08, 7.178, 3.692], [8.309, 8.419, 1.861], [5.106, 9.9, 1.475], [6.57, 4.059, 5.202], [1.862, 1.426, 6.682]], "O": [[3.307, 4.87, 8.724], [10.22, 4.465, 7.147], [4.902, 5.07, 5.783], [8.053, 0.47, 9.939], [7.535, 7.717, 7.682], [7.396, 5.829, 5.87], [2.717, 3.25, 7.08], [3.948, 7.071, 3.864], [3.37, 4.706, 3.172], [3.234, 1.389, 9.053], [5.22, 6.994, 9.074], [7.401, 8.062, 0.04], [0.765, 10.291, 7.061], [4.207, 2.429, 3.512], [1.747, 8.346, 2.537], [6.232, 4.575, 8.028], [5.003, 7.878, 1.435], [9.671, 5.492, 3.965], [1.325, 5.748, 2.138], [1.374, 0.978, 2.415], [0.029, 7.22, 10.06], [9.914, 7.755, 6.282], [5.482, 10.021, 10.059], [8.572, 5.732, 8.975], [8.965, 0.896, 7.308], [8.237, 3.453, 4.098], [0.963, 4.618, 9.818], [1.099, 10.186, 9.937], [2.791, 2.905, 1.334], [0.104, 1.763, 0.207], [9.358, 9.161, 8.827], [1.219, 6.876, 7.878], [5.769, 1.486, 1.66], [10.054, 7.326, 1.732], [6.409, 1.099, 4.559], [3.026, 8.923, 8.192], [0.047, 3.015, 3.108], [4.413, 5.421, 0.882], [8.108, 2.189, 1.762], [6.752, 4.271, 0.744], [4.945, 3.007, 10.238], [8.457, 2.982, 9.294], [7.995, 3.132, 6.456], [3.653, 6.894, 6.766], [4.445, 10.004, 3.607], [1.534, 6.88, 5.045], [3.145, 10.34, 1.26], [5.89, 8.025, 5.571], [6.133, 10.002, 7.513], [8.971, 0.724, 3.778], [8.113, 9.923, 5.731], [9.818, 9.847, 1.456], [5.354, 2.601, 6.137], [6.098, 4.253, 3.223], [1.531, 4.128, 4.919], [2.453, 1.311, 4.664], [0.492, 9.536, 4.556], [0.755, 2.228, 8.313], [6.095, 1.784, 8.426], [8.782, 8.077, 3.805], [9.481, 4.62, 1.023], [2.951, 9.162, 5.28], [7.015, 9.915, 2.339], [0.095, 1.832, 5.58], [7.427, 6.477, 2.026], [2.502, 7.428, 0.192], [3.835, 0.674, 6.589]], "Ti": [[0.236, 5.651, 0.64], [1.222, 4.032, 8.168], [4.554, 1.358, 4.875], [8.244, 4.207, 8.069], [9.801, 0.132, 5.406]], "Zr": [[7.09, 1.135, 6.668], [1.558, 8.408, 6.51], [6.155, 6.362, 0.379], [2.132, 1.3, 0.244], [3.076, 6.851, 8.884], [3.077, 5.539, 5.091], [9.977, 0.647, 9.053], [3.235, 6.6, 2.024], [6.878, 2.217, 10.392]]}}, "structure_relaxed_by_dft": {"cubic_cell_side_angstrom": 10.55, "positions_angstrom": {"Al": [[7.217, 1.037, 2.954], [4.477, 8.496, 4.703]], "Hf": [[9.951, 3.753, 5.078], [2.273, 10.06, 3.487], [5.701, 6.475, 7.101], [7.95, 7.897, 5.602], [8.067, 4.49, 2.378], [7.297, 9.289, 9.047], [9.662, 7.192, 8.263], [4.331, 10.385, 8.377], [0.855, 8.67, 0.64], [9.943, 1.356, 2.056], [4.773, 3.536, 1.751], [4.531, 3.256, 8.223], [2.048, 2.964, 3.294], [0.096, 7.141, 3.676], [8.303, 8.398, 1.859], [5.091, 9.872, 1.48], [6.554, 4.056, 5.184], [1.86, 1.428, 6.697]], "O": [[3.326, 4.864, 8.716], [10.184, 4.488, 7.132], [4.898, 5.06, 5.785], [8.036, 0.457, 9.922], [7.532, 7.685, 7.67], [7.392, 5.815, 5.851], [2.7, 3.282, 7.033], [3.944, 7.051, 3.884], [3.364, 4.695, 3.182], [3.202, 1.419, 8.988], [5.22, 6.992, 9.058], [7.403, 8.037, 0.041], [0.759, 10.286, 7.051], [4.179, 2.421, 3.499], [1.76, 8.333, 2.546], [6.223, 4.562, 8.015], [4.998, 7.864, 1.433], [9.635, 5.467, 3.939], [1.317, 5.73, 2.167], [1.381, 0.996, 2.409], [0.031, 7.236, 10.038], [9.905, 7.752, 6.279], [5.48, 10.013, 10.046], [8.544, 5.713, 8.991], [8.948, 0.901, 7.282], [8.209, 3.407, 4.087], [0.976, 4.66, 9.785], [1.095, 10.186, 9.917], [2.777, 2.922, 1.325], [0.102, 1.773, 0.203], [9.341, 9.145, 8.795], [1.225, 6.859, 7.869], [5.761, 1.481, 1.666], [10.058, 7.324, 1.717], [6.389, 1.1, 4.55], [3.034, 8.917, 8.196], [0.026, 3.012, 3.1], [4.424, 5.409, 0.891], [8.098, 2.18, 1.75], [6.749, 4.244, 0.732], [4.925, 2.983, 10.222], [8.429, 2.959, 9.265], [7.978, 3.128, 6.441], [3.645, 6.89, 6.761], [4.433, 9.972, 3.588], [1.53, 6.869, 5.05], [3.133, 10.321, 1.235], [5.89, 8.005, 5.564], [6.124, 9.97, 7.493], [8.951, 0.724, 3.773], [8.091, 9.904, 5.71], [9.812, 9.834, 1.453], [5.342, 2.605, 6.126], [6.096, 4.255, 3.206], [1.503, 4.125, 4.908], [2.445, 1.313, 4.674], [0.502, 9.526, 4.552], [0.736, 2.253, 8.291], [6.047, 1.749, 8.402], [8.786, 8.058, 3.795], [9.489, 4.61, 1.008], [2.956, 9.153, 5.284], [7.008, 9.894, 2.332], [0.099, 1.835, 5.574], [7.437, 6.448, 2.012], [2.485, 7.393, 0.209], [3.832, 0.682, 6.579]], "Ti": [[0.248, 5.664, 0.648], [1.213, 4.053, 8.139], [4.534, 1.366, 4.879], [8.212, 4.201, 8.06], [9.786, 0.131, 5.405]], "Zr": [[7.076, 1.12, 6.644], [1.56, 8.395, 6.51], [6.177, 6.322, 0.367], [2.127, 1.319, 0.236], [3.078, 6.845, 8.884], [3.063, 5.519, 5.113], [9.951, 0.65, 9.036], [3.244, 6.587, 2.041], [6.851, 2.193, 10.379]]}}, "run_times": ["melt and quench on the learned potential PET-MAD-S 1.6 (with VASP's single points, to correct its pressure), 6 runs (99 to 101 atoms): 4,693 to 10,815 s each on 4 vCPUs (AMD EPYC, Intel Xeon).", "r²SCAN+rVV10 relaxation in VASP, 6 runs (99 to 101 atoms): 492 to 1,684 s each on 16 vCPUs (AMD EPYC, Intel Xeon).", "r²SCAN response to a field in VASP, 4 runs (101 atoms): 1,739 to 2,187 s each on 16 vCPUs (AMD EPYC).", "r²SCAN+rVV10 force constants in VASP, 4 runs (101 atoms): 813 to 1,020 s each on 16 vCPUs (AMD EPYC, Intel Xeon).", "r²SCAN+rVV10 elastic constants in VASP, 6 runs (99 to 101 atoms): 1,218 to 2,927 s each on 16 vCPUs (AMD EPYC, Intel Xeon).", "HSE06 levels in VASP, 4 runs (101 atoms): 277 to 307 s each on 16 vCPUs (AMD EPYC).", "r²SCAN optical spectrum in VASP, 4 runs (101 atoms): 989 to 1,489 s each on 16 vCPUs (AMD EPYC, Intel Xeon)."]}